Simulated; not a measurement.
{"formula": "Fe3Ni2Pd", "space_group": "Cmmm", "property": "orbital make-up of the electronic states", "method": {"name": "r²SCAN, with Löwdin's projections of the states", "program": "our DFT code", "known_error": "In our tests on 61 crystals, our DFT code and VASP agreed within 0.05 eV on a centre and 1 point on a share nine times in ten, but another choice of orbitals often changes a share by 10 to 60% of itself, and typically moves a centre by 0.1 eV, or by 0.3 for an early metal's d and 0.7 for a metal's p."}, "notes": ["Our DFT code projects the states on free atoms' orbitals, made orthogonal by Löwdin's method, and our own script averages over energy, so counts and shares are approximate.", "A shell's centre is the mean energy of the middle 80% of its filled states, over all its element's atoms, and its marks are the means around their 10% and 90% points. Its count includes its share of the bonds, so a formally empty shell has one too.", "Energies are from the Fermi level, and states are counted down to −12 eV. A shell may have gaps between its marks, so its centre is a mean and needn't be a level. Weight in a distant band can pull a mark far out, and the centre too.", "Densities of states are of both spins, and are converged to about 5%, except beside narrow peaks and in dips. Those at the Fermi level are averaged over about 0.1 eV, so beside a steep edge they take in its tail.", "The rest of the states lies in shells that aren't named, such as most elements' outer s, or in no orbital, as between the atoms. Most metals' empty p shells aren't projected on, so their neighbours' counts and shares take in part of that weight.", "The remaining notes are on the crystal's structure and ground state.", "r²SCAN puts the magnetic metals Cr, Fe and Co too low in energy beside many of their compounds, so one that has been made can seem unstable, most of all where that element is among its competing phases.", "r²SCAN can give a metal moments that are too large, or that the real one lacks, and can choose the wrong order."], "values": {"filled_shells": {"Fe 3d": {"electrons_per_atom": 6.6, "centre_eV": -3.01, "lower_mark_eV": -5.1, "upper_mark_eV": -0.8}, "Ni 3d": {"electrons_per_atom": 8.8, "centre_eV": -2.19, "lower_mark_eV": -4.1, "upper_mark_eV": -1.0}, "Pd 4d": {"electrons_per_atom": 9.3, "centre_eV": -3.89, "lower_mark_eV": -5.5, "upper_mark_eV": -1.6}}, "states_at_the_fermi_level_per_eV_per_atom": 0.55, "mean_states_per_eV_per_atom_in_ranges_from_the_fermi_level": {"−1.5 to 0 eV": 1.27, "−0.3 to 0 eV": 0.68, "0 to 0.3 eV": 0.53, "0 to 1.5 eV": 0.73}, "shares_at_the_fermi_level_percent": {"Fe 3d": 53, "Ni 3d": 22, "Pd 4d": 5, "the rest": 21}, "states_at_the_fermi_level_per_eV_per_atom_of_its_element": {"Fe 3d": 0.58, "Ni 3d": 0.36, "Pd 4d": 0.17}}, "structure": {"cell": {"a": 3.652, "b": 10.821, "c": 3.652}, "sites": [["Fe", "2a", 0, 0, 0], ["Fe", "4i", 0, 0.3276, 0], ["Ni", "4j", 0, 0.1703, 0.5], ["Pd", "2c", 0.5, 0, 0.5]], "relaxed_in": "r²SCAN", "starting_structure": "a calculated one from the Alexandria database"}, "ground_state": {"method": "r²SCAN", "program": "our DFT code", "energy_above_hull_meV_per_atom": 25, "magnetic_order": "ferromagnetic"}, "notes_on_the_results": {"notes": ["Within 1.5 eV of the Fermi level the density of states, per eV and atom and averaged over about 0.1 eV, is highest (2.79) at −1.40 eV. Within 1.5 eV of the Fermi level it is lowest (0.41) at +0.50 eV."]}, "run_times": {"this_property": ["Our DFT code, r²SCAN single point with density of states (6 atoms, 10×10×10 k-mesh, 6,498-point k-mesh for the density of states, spin-polarised): 58 s on 16 vCPUs (AMD EPYC)."]}}